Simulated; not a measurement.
{"material": "amorphous Si₇₁Sr₂₉ oxynitride with 52% N", "family": "silicate glasses and oxynitrides", "design": {"base": "Si", "second": "Sr", "second_percent": 29, "third": null, "third_percent": 0, "fourth": null, "fourth_percent": 0, "nitrogen": 52}, "nominal_atomic_percent": {"N": 29.94, "O": 27.64, "Si": 30.12, "Sr": 12.3}, "method": "One cell of this glass, which learned potentials quenched from the melt and DFT then relaxed. One cell's values scatter about the glass's. Springs kept the hot anions from pairing. So fast a quench leaves more disorder than a real glass has, and the composition may really crystallise or unmix. VASP then calculated the cells in r²SCAN+rVV10 at one k-point, without spin. A cell counts as relaxed if no force is over 0.15 eV/Å. A learned potential proposes how the ions follow a strain or a field, and directions in which it slides are pinned. That can leave one cell's modulus a fifth too high. The moduli are Voigt's averages, an upper bound. Neighbours are counted within 1.32 times the cation's usual distance to its three nearest anions, and their means are over the cations. The mean bond length averages each kind of bond's median. The formation energy is from the elements' crystals and molecules, whose runs had their own cutoff and k-meshes, with no correction. The electrons' responses are plain r²SCAN's. The spectrum is of independent electrons on a finer mesh, with the empty bands raised by HSE06's shift. Tauc's line is fitted where α is 30,000 to 200,000 per cm, and no gap is given where it ends well below the cells' lowest transitions. The index is at 633 nm, from ε∞ in a finite field, with that spectrum's dispersion.", "check_against_measurements": {"summary": "Against measurements on dense films and bulk glasses of oxides and oxynitrides, this method's mean error, and its root-mean-square error in a change, were: density 1% low and 5% (45 cases); Young's modulus 18% low and 21% (29 cases); index 1% high and 3% (34 cases); dielectric constant κ 3% low and 37% (76 cases); Tauc gap 13% low and 23% (31 cases, and 1 with no value). Over amorphous materials of all sorts, they were 1% high and 2% for 50 bond lengths, and 1% high and 13% for 53 coordination numbers. No formation energy or thermal conductivity was compared.", "properties": {"density": {"bar": "met", "least_change_taken_as_resolved": "12%"}, "Young's modulus": {"bar": "missed, with an error in a change of 21% (23% among films), against a bar of 11% and 64% for predicting no change", "least_change_taken_as_resolved": "26%"}, "refractive index": {"bar": "missed, with an error in a change of 4.1% among films, against a bar of 3.5% and 19% for predicting no change", "least_change_taken_as_resolved": "7%"}, "dielectric constant κ": {"bar": "missed, with an error in a change of 37% (45% among films), against a bar of 15% and 90% for predicting no change", "least_change_taken_as_resolved": "45%"}, "Tauc gap": {"bar": "missed, with an error in a change of 23%, against a bar of 9% and 39% for predicting no change", "least_change_taken_as_resolved": "26%"}, "mean bond length": {"bar": "missed, with an error in a change of 2.7% among films, against a bar of 2% and 22% for predicting no change", "least_change_taken_as_resolved": "4%"}, "mean coordination number": {"bar": "missed, with an error in a change of 13% (15% among films), against a bar of 10% and 69% for predicting no change", "least_change_taken_as_resolved": "17%"}}}, "atoms_in_the_cell": {"N": 30, "O": 27, "Si": 30, "Sr": 12}, "density_g_per_cm3": 3.409, "youngs_modulus_gpa": 96.858, "mean_coordination": 4.81, "mean_bond_length_angstrom": 2.097, "formation_energy_ev_per_atom": -2.07, "static_dielectric_constant": 10.3, "refractive_index": 1.828, "tauc_gap_ev": 4.925, "bulk_modulus_gpa": 66.719, "shear_modulus_gpa": 38.495, "electronic_dielectric_constant": 3.258, "hse06_gap_between_levels_at_gamma_ev": 3.992, "failures": [], "structure_from_the_learned_potential": {"cubic_cell_side_angstrom": 11.037, "positions_angstrom": {"N": [[6.825, 3.582, 8.479], [10.653, 5.24, 10.958], [7.324, 10.134, 3.418], [10.098, 8.701, 5.876], [6.994, 1.685, 1.989], [1.401, 9.557, 7.17], [2.406, 7.986, 2.893], [5.236, 0.18, 10.565], [4.424, 4.469, 4.969], [1.449, 0.976, 8.635], [2.102, 3.421, 5.378], [4.886, 6.943, 3.844], [3.012, 9.805, 9.557], [3.703, 10.055, 1.512], [3.325, 7.23, 8.173], [5.609, 3.063, 0.022], [4.354, 6.084, 1.413], [1.483, 3.548, 9.627], [2.919, 10.569, 4.229], [3.351, 4.845, 7.599], [4.169, 2.421, 9.02], [5.551, 6.55, 6.62], [3.676, 0.117, 7.135], [10.634, 0.505, 5.851], [5.176, 5.51, 9.519], [7.705, 1.383, 10.206], [7.159, 8.877, 6.06], [2.548, 6.051, 10.415], [2.966, 1.336, 11.011], [8.25, 3.837, 0.448]], "O": [[9.164, 4.129, 5.351], [5.476, 0.007, 5.152], [9.658, 4.971, 2.381], [4.66, 7.909, 10.505], [10.868, 2.866, 1.34], [8.957, 6.694, 4.003], [1.068, 10.366, 2.277], [9.452, 0.351, 2.238], [10.131, 7.63, 1.884], [7.672, 6.668, 1.646], [2.5, 5.427, 3.327], [4.356, 8.873, 5.855], [10.137, 9.445, 10.206], [8.792, 8.042, 8.256], [6.923, 5.204, 4.686], [0.762, 5.792, 8.41], [7.425, 10.293, 0.883], [8.491, 6.442, 6.459], [6.266, 1.072, 7.876], [8.724, 1.866, 7.573], [9.549, 10.454, 7.825], [9.925, 4.045, 8.641], [3.109, 2.891, 2.887], [7.886, 0.456, 5.705], [5.382, 8.793, 8.205], [4.579, 2.525, 6.491], [7.519, 9.889, 9.411]], "Si": [[2.273, 10.647, 8.116], [9.853, 4.114, 0.976], [7.847, 0.216, 2.236], [5.395, 5.886, 4.985], [2.988, 4.028, 4.029], [2.338, 5.847, 8.764], [4.036, 8.504, 9.103], [3.595, 10.637, 11.004], [3.531, 6.713, 2.811], [9.037, 9.426, 9.084], [9.115, 6.51, 2.353], [7.299, 2.491, 0.511], [4.596, 1.76, 10.592], [10.963, 9.972, 6.581], [0.134, 4.569, 9.5], [9.176, 0.58, 6.663], [3.495, 3.776, 6.286], [6.976, 10.292, 5.016], [4.567, 6.024, 7.901], [3.947, 10.451, 5.541], [5.661, 8.295, 6.677], [4.142, 6.344, 10.83], [8.707, 8.061, 6.568], [4.668, 1.396, 7.657], [5.48, 3.814, 9.46], [2.265, 2.117, 9.502], [7.445, 2.028, 8.631], [2.52, 9.673, 2.723], [6.924, 10.908, 10.508], [8.531, 5.562, 5.088]], "Sr": [[10.037, 9.36, 3.425], [0.041, 3.09, 6.841], [5.981, 8.407, 1.878], [6.361, 4.781, 2.126], [1.957, 4.19, 1.022], [10.833, 0.617, 0.273], [6.995, 2.951, 5.786], [4.645, 0.97, 2.81], [2.144, 7.652, 5.623], [8.279, 5.568, 9.451], [0.922, 1.384, 3.697], [0.684, 7.71, 0.225]]}}, "structure_relaxed_by_dft": {"cubic_cell_side_angstrom": 11.018, "positions_angstrom": {"N": [[6.776, 3.579, 8.425], [10.574, 5.269, 10.831], [7.28, 10.135, 3.408], [10.056, 8.698, 5.882], [7.009, 1.729, 1.995], [1.363, 9.548, 7.223], [2.464, 7.998, 3.035], [5.191, 0.214, 10.595], [4.491, 4.428, 4.931], [1.411, 1.051, 8.622], [2.157, 3.396, 5.352], [4.978, 6.916, 3.842], [2.953, 9.811, 9.566], [3.668, 10.071, 1.542], [3.274, 7.162, 8.218], [5.57, 3.077, 0.018], [4.391, 6.143, 1.447], [1.585, 3.737, 9.378], [2.908, 10.632, 4.236], [3.416, 4.793, 7.566], [4.137, 2.428, 8.985], [5.546, 6.534, 6.632], [3.633, 0.123, 7.145], [10.62, 0.51, 5.888], [5.184, 5.525, 9.534], [7.666, 1.404, 10.186], [7.117, 8.839, 6.043], [2.568, 5.971, 10.454], [2.91, 1.394, 10.977], [8.162, 3.904, 0.377]], "O": [[9.201, 4.064, 5.364], [5.46, 11.012, 5.189], [9.719, 4.895, 2.3], [4.611, 7.931, 10.507], [10.804, 2.841, 1.052], [9.12, 6.594, 4.023], [1.061, 10.334, 2.316], [9.453, 0.357, 2.288], [10.262, 7.541, 1.873], [7.737, 6.685, 1.738], [2.539, 5.427, 3.334], [4.285, 8.84, 5.837], [10.054, 9.419, 10.205], [8.728, 8.031, 8.244], [6.981, 5.191, 4.705], [0.763, 5.858, 8.38], [7.419, 10.317, 0.892], [8.514, 6.411, 6.467], [6.249, 1.042, 7.883], [8.685, 1.881, 7.544], [9.474, 10.446, 7.847], [9.88, 4.029, 8.529], [3.107, 2.896, 2.84], [7.88, 0.429, 5.692], [5.307, 8.793, 8.185], [4.621, 2.479, 6.451], [7.435, 9.861, 9.423]], "Si": [[2.229, 10.67, 8.136], [9.784, 4.114, 0.835], [7.843, 0.245, 2.253], [5.446, 5.867, 4.999], [3.03, 4.017, 4.005], [2.322, 5.529, 8.833], [3.958, 8.478, 9.093], [3.553, 10.637, 11.011], [3.575, 6.736, 2.867], [8.951, 9.416, 9.08], [9.211, 6.45, 2.357], [7.265, 2.524, 0.5], [4.548, 1.788, 10.576], [10.928, 9.957, 6.582], [0.07, 4.627, 9.376], [9.147, 0.581, 6.673], [3.56, 3.743, 6.248], [6.949, 10.257, 5.014], [4.543, 6.038, 7.92], [3.913, 10.436, 5.557], [5.603, 8.275, 6.663], [4.141, 6.349, 10.844], [8.666, 8.044, 6.554], [4.662, 1.377, 7.642], [5.472, 3.836, 9.444], [2.276, 2.194, 9.44], [7.412, 2.038, 8.605], [2.526, 9.665, 2.776], [6.879, 10.921, 10.506], [8.586, 5.509, 5.109]], "Sr": [[10.059, 9.292, 3.394], [0.084, 3.006, 6.809], [5.992, 8.4, 1.868], [6.354, 4.818, 2.151], [1.878, 4.218, 1.058], [10.861, 0.524, 0.321], [6.992, 2.87, 5.663], [4.671, 0.988, 2.832], [2.034, 7.542, 5.805], [8.19, 5.578, 9.283], [0.978, 1.344, 3.748], [0.636, 7.65, 0.011]]}}, "run_times": ["melt and quench on the learned potential PET-MAD-S 1.6 (with VASP's single points, to correct its pressure), 6 runs (99 to 102 atoms): 3,536 to 5,148 s each on 4 vCPUs (Intel Xeon).", "r²SCAN+rVV10 relaxation in VASP, 6 runs (99 to 102 atoms): 516 to 2,267 s each on 16 vCPUs (AMD EPYC, Intel Xeon).", "r²SCAN response to a field in VASP, 4 runs (99 to 102 atoms): 779 to 1,778 s each on 16 vCPUs (AMD EPYC, Intel Xeon).", "r²SCAN+rVV10 force constants in VASP, 4 runs (99 to 102 atoms): 531 to 849 s each on 16 vCPUs (AMD EPYC).", "r²SCAN+rVV10 elastic constants in VASP, 6 runs (99 to 102 atoms): 815 to 1,519 s each on 16 vCPUs (AMD EPYC).", "HSE06 levels in VASP, 4 runs (99 to 102 atoms): 170 to 294 s each on 16 vCPUs (AMD EPYC).", "r²SCAN optical spectrum in VASP, 4 runs (99 to 102 atoms): 474 to 1,140 s each on 16 vCPUs (AMD EPYC, Intel Xeon)."]}